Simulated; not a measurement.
{"material": "amorphous Zr₀.₈Mg₀.₂O₁.₈ on GaN", "family": "amorphous insulators on GaN and silicon carbide", "design": {"channel": "GaN", "host": "Zr", "guest": "Mg", "share": 0.2, "nitrogen": 0}, "what": "one cell of amorphous Zr₀.₈Mg₀.₂O₁.₈", "formula": "Mg7Zr28O63", "method": "Quenched from the melt with the learned potential PET-MAD, which also gave the vibrations, and relaxed with its cell in r²SCAN (our DFT code). The gap with vibrations is from one snapshot, so its difference from the gap at rest is noisy. A gap is at Γ. It passes over one filled level for every 20 anions, and up to as many empty ones that are spread over fewer than ten atoms. The optical permittivity is from r²SCAN in VASP.", "check_against_measurements": {"summary": "Barriers for holes were compared with 18 photoemission values from three groups, mostly of simple oxides on GaN. A change of insulator within one group's values was 0.63 eV off, against 1.03 eV for predicting no change, but among the metal oxides alone it was hardly better than predicting no change. Barriers for electrons failed the same check (1.6 eV off, no better than no change), and oxynitrides, the interface's own dipole and the other properties are unchecked.", "properties": {"barrier for holes": {"bar": "missed, with an error in a change of 0.63 eV, where 0.5 was allowed and predicting no change gives 1.03", "least_change_taken_as_resolved": "0.65 eV"}}, "failed": {"barrier for electrons": "an error in a change of 1.63 eV, against a bar of 0.50 and 1.60 for predicting no change"}}, "known_limit": "Against 12 measured cases on GaN and SiC, ten of this method's conduction edges were within about 0.8 eV, as often high as low. MgO's was about 3 eV too low, and that of an oxide of Al and Ti 1.5 eV too high. So a change in the barrier for electrons between insulators was no better than predicting none.", "caveats": ["By our own rule, a cell is partly crystallised if its cations' strongest Bragg peak is over half a perfect crystal's. Glassy ones have 0.15 to 0.4 of it, and some lie between.", "The hybrid's gaps of these glasses can miss those of real films by about 2 eV either way. Silica's is 9.9 eV against a measured 8.9 (Afanas'ev and Stesmans, 2000), and MgO's barriers on GaN are 2.3 eV for holes and 0.1 for electrons, against a measured 1.2 and 2.8 (Supardan and colleagues, 2019)."], "quench_ps": 14.1, "partly_crystallised": false, "density_g_cm3": 4.813, "optical_permittivity_zz": 4.129, "gap_ev": {"r2scan": 4.453, "hse06": 5.528, "dielectric_dependent_pbe0": 6.224, "dielectric_dependent_pbe0_with_vibrations": 5.865}, "cations": {"Mg": {"anions_around": 5.0, "median_bond_angstrom": 2.04}, "Zr": {"anions_around": 6.25, "median_bond_angstrom": 2.11}}, "largest_force_left_ev_angstrom": 0.02, "structure_from_learned_potential": {"lattice_angstrom": [[10.915, 0.0, 0.0], [0.0, 10.915, 0.0], [0.0, 0.0, 10.915]], "sites_fractional": [["O", 0.2568, 0.0424, 0.3827], ["Zr", 0.6397, 0.0174, 0.3111], ["Mg", 0.5307, 0.7432, 0.3242], ["O", 0.1058, 0.2392, 0.7321], ["Zr", 0.6073, 0.2938, 0.0949], ["Zr", 0.2631, 0.6706, 0.4423], ["O", 0.9169, 0.453, 0.7932], ["O", 0.8077, 0.7246, 0.115], ["Zr", 0.7908, 0.4084, 0.4231], ["O", 0.4283, 0.2883, 0.4564], ["O", 0.729, 0.2368, 0.4838], ["O", 0.2818, 0.4931, 0.3732], ["O", 0.3707, 0.8239, 0.3695], ["O", 0.6884, 0.9378, 0.8366], ["Zr", 0.9489, 0.5872, 0.9246], ["Zr", 0.4589, 0.4631, 0.3423], ["O", 0.8277, 0.9516, 0.0268], ["O", 0.3413, 0.8004, 0.1027], ["O", 0.4785, 0.8828, 0.6427], ["Mg", 0.438, 0.7972, 0.7985], ["O", 0.404, 0.9704, 0.8791], ["Zr", 0.3587, 0.965, 0.5349], ["O", 0.5018, 0.6222, 0.7498], ["O", 0.1129, 0.4662, 0.2007], ["O", 0.4937, 0.0462, 0.426], ["O", 0.222, 0.8258, 0.5536], ["O", 0.7936, 0.5636, 0.5469], ["O", 0.8942, 0.1693, 0.8415], ["O", 0.0652, 0.632, 0.776], ["Zr", 0.9583, 0.5426, 0.6339], ["O", 0.7209, 0.3953, 0.2386], ["Zr", 0.9086, 0.9125, 0.1833], ["O", 0.3698, 0.0276, 0.1748], ["Zr", 0.6605, 0.95, 0.6594], ["O", 0.5905, 0.8835, 0.2046], ["O", 0.108, 0.5769, 0.5059], ["O", 0.8222, 0.0363, 0.6418], ["Zr", 0.9057, 0.3343, 0.1521], ["Mg", 0.439, 0.6477, 0.0637], ["O", 0.7788, 0.2323, 0.0662], ["O", 0.0134, 0.0805, 0.5055], ["Zr", 0.0089, 0.6329, 0.2032], ["Zr", 0.2527, 0.2788, 0.6339], ["O", 0.5679, 0.0961, 0.006], ["Zr", 0.0953, 0.4242, 0.3893], ["Zr", 0.5691, 0.2809, 0.5882], ["O", 0.2438, 0.4618, 0.6768], ["Zr", 0.4453, 0.1527, 0.8467], ["O", 0.3136, 0.2352, 0.9544], ["O", 0.0593, 0.9438, 0.7779], ["Zr", 0.3889, 0.1749, 0.2998], ["Zr", 0.5401, 0.4651, 0.8586], ["O", 0.2182, 0.231, 0.2309], ["O", 0.3774, 0.5185, 0.9502], ["O", 0.0426, 0.2655, 0.047], ["O", 0.9682, 0.2724, 0.3166], ["Zr", 0.8124, 0.7557, 0.4664], ["Zr", 0.7328, 0.7995, 0.9599], ["O", 0.1683, 0.7174, 0.288], ["Zr", 0.254, 0.8863, 0.237], ["O", 0.2681, 0.7378, 0.7892], ["O", 0.8953, 0.5024, 0.0799], ["Zr", 0.599, 0.5982, 0.5938], ["O", 0.0462, 0.702, 0.0414], ["Mg", 0.704, 0.5759, 0.1779], ["O", 0.6053, 0.4442, 0.4626], ["Zr", 0.2131, 0.3353, 0.0706], ["Mg", 0.0056, 0.311, 0.867], ["O", 0.4522, 0.6266, 0.4734], ["Mg", 0.7592, 0.0955, 0.9358], ["Zr", 0.2416, 0.5569, 0.8253], ["Zr", 0.1092, 0.7967, 0.6972], ["O", 0.4241, 0.3081, 0.7229], ["O", 0.6869, 0.761, 0.6159], ["O", 0.4304, 0.3448, 0.1948], ["O", 0.5771, 0.1239, 0.6907], ["Zr", 0.9845, 0.0924, 0.7088], ["O", 0.5659, 0.2908, 0.9102], ["O", 0.1738, 0.2723, 0.4653], ["Zr", 0.093, 0.1286, 0.3505], ["O", 0.723, 0.9307, 0.4591], ["O", 0.9543, 0.391, 0.5277], ["O", 0.9563, 0.741, 0.5944], ["O", 0.315, 0.0995, 0.6512], ["Mg", 0.8381, 0.0897, 0.4724], ["O", 0.5061, 0.5969, 0.2204], ["O", 0.6233, 0.4899, 0.0203], ["O", 0.8164, 0.687, 0.85], ["O", 0.0811, 0.98, 0.2179], ["O", 0.5449, 0.7693, 0.9686], ["O", 0.929, 0.7811, 0.3144], ["O", 0.8309, 0.0427, 0.2836], ["Zr", 0.4713, 0.938, 0.046], ["O", 0.6922, 0.6715, 0.361], ["O", 0.9202, 0.5126, 0.3248], ["O", 0.5744, 0.1731, 0.241], ["O", 0.6304, 0.4295, 0.6912], ["O", 0.1274, 0.4556, 0.9357]]}, "structure_after_r2scan": {"lattice_angstrom": [[11.114, -0.22, -0.156], [-0.22, 10.837, -0.386], [-0.156, -0.386, 10.711]], "sites_fractional": [["O", 0.2653, 0.0441, 0.3774], ["Zr", 0.641, 0.0283, 0.3208], ["Mg", 0.5513, 0.7604, 0.3464], ["O", 0.0809, 0.217, 0.7361], ["Zr", 0.6114, 0.2923, 0.0915], ["Zr", 0.2816, 0.6775, 0.448], ["O", 0.9308, 0.4517, 0.8039], ["O", 0.7672, 0.7459, 0.1218], ["Zr", 0.7915, 0.4062, 0.4289], ["O", 0.423, 0.3065, 0.441], ["O", 0.7284, 0.2283, 0.4733], ["O", 0.2847, 0.498, 0.3693], ["O", 0.3784, 0.8289, 0.3687], ["O", 0.6804, 0.9339, 0.828], ["Zr", 0.9572, 0.5937, 0.9401], ["Zr", 0.4603, 0.4719, 0.3405], ["O", 0.8309, 0.9481, 0.0202], ["O", 0.3362, 0.7951, 0.0896], ["O", 0.4819, 0.8817, 0.6313], ["Mg", 0.4506, 0.7953, 0.7873], ["O", 0.3998, 0.9687, 0.8696], ["Zr", 0.3679, 0.9739, 0.5294], ["O", 0.5302, 0.6281, 0.7517], ["O", 0.1001, 0.4435, 0.2134], ["O", 0.4942, 0.0824, 0.4368], ["O", 0.2271, 0.8386, 0.5495], ["O", 0.8035, 0.5508, 0.5677], ["O", 0.8599, 0.138, 0.8017], ["O", 0.0708, 0.6493, 0.7993], ["Zr", 0.9693, 0.5426, 0.6448], ["O", 0.7306, 0.3965, 0.2382], ["Zr", 0.9037, 0.8826, 0.1738], ["O", 0.3541, 0.0291, 0.1595], ["Zr", 0.6553, 0.9587, 0.6491], ["O", 0.5723, 0.9, 0.2034], ["O", 0.1237, 0.5845, 0.5182], ["O", 0.8307, 0.9813, 0.5779], ["Zr", 0.9106, 0.3449, 0.1616], ["Mg", 0.4511, 0.6594, 0.0693], ["O", 0.7829, 0.2428, 0.0501], ["O", 0.0274, 0.0802, 0.5014], ["Zr", 0.0195, 0.628, 0.231], ["Zr", 0.2324, 0.2688, 0.6555], ["O", 0.5699, 0.101, 0.9968], ["Zr", 0.105, 0.4199, 0.4042], ["Zr", 0.5552, 0.2773, 0.5753], ["O", 0.2013, 0.4466, 0.702], ["Zr", 0.4329, 0.1513, 0.8358], ["O", 0.2915, 0.2429, 0.9281], ["O", 0.0728, 0.9438, 0.7797], ["Zr", 0.3921, 0.1818, 0.2885], ["Zr", 0.5468, 0.4688, 0.8559], ["O", 0.2151, 0.2299, 0.2235], ["O", 0.3923, 0.5313, 0.9396], ["O", 0.0283, 0.2764, 0.0249], ["O", 0.9633, 0.2471, 0.3142], ["Zr", 0.819, 0.7836, 0.483], ["Zr", 0.7243, 0.7971, 0.9465], ["O", 0.182, 0.71, 0.2903], ["Zr", 0.255, 0.8798, 0.2297], ["O", 0.2852, 0.7251, 0.766], ["O", 0.899, 0.5176, 0.0961], ["Zr", 0.6197, 0.5984, 0.5945], ["O", 0.0136, 0.7361, 0.0839], ["Mg", 0.7028, 0.5846, 0.1864], ["O", 0.6095, 0.4401, 0.4566], ["Zr", 0.1982, 0.3326, 0.0636], ["Mg", 0.9602, 0.2865, 0.8522], ["O", 0.4634, 0.6325, 0.481], ["Mg", 0.7529, 0.0862, 0.9348], ["Zr", 0.2415, 0.5642, 0.8423], ["Zr", 0.126, 0.7952, 0.6956], ["O", 0.4169, 0.3141, 0.7078], ["O", 0.7056, 0.7655, 0.631], ["O", 0.4346, 0.3455, 0.1868], ["O", 0.5731, 0.1283, 0.6886], ["Zr", 0.9779, 0.0602, 0.6914], ["O", 0.5417, 0.2964, 0.9139], ["O", 0.1808, 0.2727, 0.4744], ["Zr", 0.1051, 0.1211, 0.3412], ["O", 0.6523, 0.8973, 0.4477], ["O", 0.9625, 0.3854, 0.5336], ["O", 0.9652, 0.7416, 0.6015], ["O", 0.3129, 0.0972, 0.6633], ["Mg", 0.8666, 0.1233, 0.4482], ["O", 0.5146, 0.6078, 0.2269], ["O", 0.6344, 0.495, 0.0212], ["O", 0.8221, 0.6738, 0.8603], ["O", 0.0815, 0.9638, 0.2207], ["O", 0.5402, 0.7789, 0.9644], ["O", 0.9309, 0.7654, 0.325], ["O", 0.8238, 0.0105, 0.2973], ["Zr", 0.4687, 0.9456, 0.0417], ["O", 0.7048, 0.6649, 0.3829], ["O", 0.9298, 0.4971, 0.3368], ["O", 0.5717, 0.1734, 0.2335], ["O", 0.6329, 0.4211, 0.6891], ["O", 0.1411, 0.5004, 0.981]]}, "run_times": ["r²SCAN and HSE06 on the channel's crystal in our DFT code (4 atoms): 11 s on 16 vCPUs (Intel Xeon).", "melt, quench and vibrations of the glass with PET-MAD, 6 runs (98 atoms): 1,348 to 2,539 s each on 4 vCPUs (AMD EPYC).", "r²SCAN relaxation of the glass in our DFT code, 6 runs (98 atoms): 128 to 372 s each on 16 vCPUs (AMD EPYC, Intel Xeon).", "levels of the glass in our DFT code, once with HSE06 and twice with dielectric-dependent PBE0, 6 runs (98 atoms): 221 to 658 s each on 16 vCPUs (AMD EPYC, Intel Xeon).", "melt and quench of the insulator on the channel with PET-MAD, 10 runs (289 atoms): 617 to 16,300 s each on 16 vCPUs (AMD EPYC, Intel Xeon).", "r²SCAN relaxation of the stack in our DFT code, 10 runs (379 atoms): 373 to 605 s each on 16 vCPUs (AMD EPYC, Intel Xeon)."]}